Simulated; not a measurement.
{"fragment": "SiHI2", "formula": "SiHI2", "covered_by": "CO*, 12 in the cell, or 9.7 a nm²", "face": "tetragonal MoSi₂(112)", "about": "Part of a network of reactions for the thermal atomic layer deposition of MoSi2 on itself. The slab was cut from the crystal at rev-vdW-DF2's lattice (a = 3.215, c = 7.867 Å), and is 8.3 Å thick, with its lowest 57% of atoms held and Si outermost. In rev-vdW-DF2 it had the lowest surface energy of 19 endings of 9 low-index faces that aren't polar, each in its smallest cell, at chemical potentials midway between those of the film's equilibria with its two neighbouring solids. In rev-vdW-DF2's tests of this slab with Cl, CO and an adatom, a finer k-mesh than the energies' moved an energy of adsorption by up to 0.02 eV (1.8%), a wider cell (where the site was the same) by 0.03 eV (2.3%), and more held layers by 0.09 eV (7.4%), where the percentages are of those energies' mean size. Its outer atoms shift off their symmetric places, in patterns that lie within 0.02 eV a cell of one another. The film is taken to be this form of the crystal, though it may grow in another, or be amorphous.", "method": "Plane-wave PAW DFT in our DFT code. rev-vdW-DF2 made the structures and vibrations, from starts that learned potentials proposed, and r²SCAN+rVV10, optB88-vdW and RPBE are single points on those structures. optB88-vdW is close kin to rev-vdW-DF2, so their agreement shows little. RPBE has no dispersion, so it binds large fragments too weakly, to the slab and to each other. A star marks what is adsorbed. Energies are electronic, with no zero-point energy unless they say so. PET-MAD ran with D3 dispersion. The slab is Mo24Si60, with its lowest 48 atoms held, in a cell of 1.24 nm² by 27.5 Å, with a dipole correction. Its k-mesh is 2×2 shifted for structures and 3×3 for energies, which are extrapolated from a Gaussian smearing of 0.2 eV. Each energy had a search for lower electronic states. rev-vdW-DF2's also tested for a magnet, and the other methods have spin only where it found one. In a bond or a structure the slab's atoms are marked (s) and the layer's (l), and z is from the slab's highest atom under the layer alone. Atoms count as bonded within 1.22 times the sum of their covalent radii plus 0.1 Å, and hollows of different stacking aren't told apart. Wavenumbers are with the slab held still, so by the reduced mass the stretch of a bond to one of its atoms is too low, by up to about half where that atom is much the lighter. The layer is held still too, so the stretch of a heavy atom's bond to one of its light atoms can be several times too low. The layer's copies are spectators, and whatever the equation names is added to them. Every structure has that same count, which stay whole on the slab but are arranged anew, and its energy is taken against the layer alone, as its own search arranged it, which needn't be the lowest way. What is added can squeeze the spectators into the rest of a small cell, which can cost more than on a wide face at this coverage. Only a metal atom that is added, bare or in a complex, may bond to spectators, and not if one of its ligands is their like. Any other bond to one counts as another species, and so as another step. Whether such a layer would form, or last at a process's temperature, isn't tested here.", "the_layer_alone_in_rev-vdW-DF2": {"copies_by_their_bonds": {"C to 2 Si": 5, "C to 1 Mo": 3, "C to 1 Mo and 1 Si": 2, "C to 2 Si; O to 1 Si": 1, "C to 1 Si": 1}, "it_rebuilds_the_face": "It moves atoms of the slab by up to about 1.7 Å."}, "known_errors": ["Against 9 binding energies of H, O and small molecules on Ru, Rh and Ir, derived from measurements, the mean absolute error was 0.33 eV (29% of the mean size) in rev-vdW-DF2, 0.49 (43%) in r²SCAN+rVV10, 0.33 (29%) in optB88-vdW and 0.29 (25%) in RPBE. In rev-vdW-DF2, all of them were too strong. RPBE's error is mostly that of NH₃ and two alkanes, which it binds too weakly or not at all. In rev-vdW-DF2, 7 differences between them of over 0.2 eV (0.61 on average) were 25% off, and 100% had the right sign. So rev-vdW-DF2 missed our pass mark (0.2 eV and 25%, with differences under 50% off and 85% right in sign). Trends between faces are barely tested. No measured case had a halogen, a precursor or a large ligand, or was on Mo or a compound.", "That check is of clean faces. Among spectators only two values were checked, water's binding among O on Ru and CO's barrier to burning among O on Rh (with 0.44 of a layer, against the measured 0.5), and the mean absolute error was 0.18 eV (20% of the mean size) in rev-vdW-DF2, 0.33 (37%) in r²SCAN+rVV10, 0.18 (21%) in optB88-vdW and 0.27 (30%) in RPBE. These are too few for a pass.", "A lower arrangement may exist. A fragment that is no step's reactant has seldom had such a start.", "Of 161 random states and tops on covered faces, a search twice as long from another seed found one lower by over 0.1 eV for 29 (18%), by 1.12 eV at most, and only a higher one for 25. It found one for 1 of the 2 that had none.", "In 14 random cases with no spin in the narrower cells, VASP's r²SCAN+rVV10 gave the saddles' heights over their two ends within 0.008 eV of this program's on average (1.0% of their mean size), and 0.04 eV at worst."], "search": "The learned potential PET-MAD relaxed 124 starts, and then 64 changes to the lowest. Some were set aside, as two spectators came within bonding distance (37 starts); it bonded to a spectator (31 starts); one of the slab's atoms left its site (5 starts); a spectator rose out of contact with the slab (4 starts); it broke up (4 starts). Another learned potential relaxed the lowest again. DFT relaxed 4 of the proposed structures.", "reaction": "2 HI(g) + SiH4(g) → SiHI2* + 2.5 H2(g)", "its_energy_eV": {"covered": {"r²SCAN+rVV10": -1.99, "optB88-vdW": -2.1, "RPBE": -0.61, "signs": "agree"}, "clean": {"rev-vdW-DF2": -2.67, "r²SCAN+rVV10": -2.79, "optB88-vdW": -2.77, "RPBE": -1.76}}, "rise_from_the_clean_face_eV": {"r²SCAN+rVV10": 0.8, "optB88-vdW": 0.67, "RPBE": 1.15, "signs": "agree"}, "in_rev-vdW-DF2": {"bonded": "Si to 1 Si", "bonded_on_the_clean_face": "Si to 1 Si", "bonds_to_the_slab_Å": {"Si2–Si(s)": [2.44]}, "own_bonds_Å": {"I1–Si2": 2.46, "Si2–H3": 1.49, "Si2–I4": 2.46}, "bader_charge_e": 0.12, "bader_charges_e": {"I1": -0.41, "Si2": 1.55, "H3": -0.6, "I4": -0.41}, "work_function_eV": {"the_layer_alone": 5.94, "with_it": 5.91}, "wavenumbers_cm-1": "30 33 37 59 63 97 237 348 373 662 695 2139", "to_the_nearest_spectators_Å": ["I1–O(l) 3.29", "I4–O(l) 3.33", "I4–O(l) 3.35"], "structure_Å": "I1 0.00 0.00 3.63; Si2 0.78 2.18 2.78; H3 2.26 2.23 2.93; I4 -0.20 3.90 4.23; Si(s) 0.21 2.35 0.41; O(l) 1.58 -0.09 0.74; O(l) 2.37 5.05 2.44; O(l) -2.07 3.67 1.47"}, "doubts": ["Some of these results are doubtful; see the notes after them."], "notes_on_the_results": {"doubts": ["SiHI2*, with the layer, moves an atom of the slab by about 1.69 Å, so it doesn't simply lie on the face as that was cut.", "In rev-vdW-DF2 2 of 4 starts of SiHI2* didn't stay as they were. The lowest of those bonded to a spectator, or changed or pushed off one, 0.21 eV above the given state.", "In rev-vdW-DF2 1 of 5 starts of SiHI2* on the clean face didn't stay as they were. The lowest of those became SiHI* + I*, 0.23 eV below the given state, which may be short-lived."]}, "run_times": ["a search for a fragment's layers with the learned potential PET-MAD (128 atoms): 5,764 s on 16 vCPUs (AMD EPYC).", "anneals by molecular dynamics, and relaxations with a learned potential, and not DFT (108 atoms): 107 s on one shared H100.", "relaxations with a learned potential, and not DFT, 2 runs (108 to 112 atoms): 2 s each on one shared H100.", "rev-vdW-DF2 relaxation of a slab in our DFT code, 9 runs (108 to 112 atoms): 133 to 339 s each on 16 vCPUs (AMD EPYC, Intel Xeon).", "rev-vdW-DF2 single point on a slab in our DFT code, with a search for lower electronic states, 6 runs (108 to 112 atoms): 24 to 604 s each on 16 vCPUs (AMD EPYC, Intel Xeon).", "a search for a fragment's poses with the learned potential PET-MAD (88 atoms): 358 s on 16 vCPUs (AMD EPYC).", "a search for a fragment's poses among spectators with the learned potential PET-MAD (112 atoms): 1,286 s on 16 vCPUs (Intel Xeon).", "r²SCAN+rVV10 single point on a slab in our DFT code, with a search for lower electronic states, 3 runs (108 to 112 atoms): 125 to 218 s each on 16 vCPUs (AMD EPYC).", "optB88-vdW single point on a slab in our DFT code, with a search for lower electronic states, 3 runs (108 to 112 atoms): 45 to 88 s each on 16 vCPUs (AMD EPYC, Intel Xeon).", "RPBE single point on a slab in our DFT code, with a search for lower electronic states, 3 runs (108 to 112 atoms): 45 to 132 s each on 16 vCPUs (AMD EPYC, Intel Xeon).", "rev-vdW-DF2 force constants of an adsorbate by finite differences in our DFT code (112 atoms): 469 s on 16 vCPUs (Intel Xeon)."]}